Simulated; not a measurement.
{"material": "amorphous SiO₂/largely crystalline HfO₂ with an oxide layer of 50% In and 50% Li, at 3.6×10¹⁴ cations/cm²", "family": "thinner and thicker dipole layers between amorphous silica and largely crystalline hafnia", "design": {"dopant": "Li", "codopant": "In", "share": 50, "cations": 4}, "added_cations_1e14_per_cm2": {"In": 1.81, "Li": 1.81}, "method": "Learned potentials made this structure. NEP89 quenched the two films, and PET-MAD relaxed them, and then, with every mass set to 25 u, melted the middle of the stack at 5000 K, held it at 3200 K for 4.5 ps, cooled it to 1400 K in 9 ps and then to 100 K, and relaxed it. r²SCAN at 500 eV (PAW, Γ point, dipole correction) then relaxed it for up to 12 steps, towards 0.12 eV/Å. Atoms tagged 0 stayed where the potentials put them, and those tagged 2 moved as one body. The undoped stacks' and crystalline oxides' values were calculated beforehand in the DFT code, with the same PAW files. A threshold shift is the vacuum step of a blank, which is the same stack with a layer of HfO₂, less this stack's. The blank's layer has as many cations as this one. What HSE06 adds to the blank is taken from a blank with eight. No cell was tested for whether bonds still join the silica to the hafnia.", "check_against_measurements": "At this dose the method failed its check. With La, Al and Y, mean shifts from the blank were 0.165 V off, where predicting no shift gives 0.166, though the three came out in the measured order. From the stack with no layer, which wasn't the check's zero, they were 0.05 V off. The measured values were interpolated or scaled from other doses, and the other elements and quantities are unchecked at this one. No measured shift was compared for In. No measured shift was compared for Li.", "limits": "There is no silicon channel, gate metal or fixed charge, and the layer was put at the interface by hand. The potentials have no explicit long-range electrostatics. PET-MAD's energies favour large dipoles more than r²SCAN's do, so it probably exaggerates differences between layers. The slab's free faces can set its gap. The melt's height is fixed by an assumed volume for each oxide, which the added thickness mostly repeats.", "note": "This is one small glass. Its step scatters from glass to glass by 0.6 to 1.2 V, depending on the layer, so only the mean of many is a prediction. A state's shares are as the DFT code divides it among the atoms, and another division would give other shares.", "zero_of_the_shifts": "The blank only adds HfO₂ to HfO₂, which should shift nothing, yet its vacuum step lies 0.21 ± 0.05 V from that of the stack with no layer, for an unknown cause. So the zero of these shifts is unsure by about that much, and those from the blank were mostly more negative than the measured ones.", "threshold_shift_of_all_cells_V": {"mean": -0.477, "standard_error": 0.083, "cells": 128, "mean_from_the_stack_with_no_layer": -0.264}, "r2SCAN": {"vacuum_step_hafnia_less_silica_eV": 0.082, "slab_gap_eV": 3.926, "highest_filled_state_shares": {"Si": 0.0, "O": 0.95, "Hf": 0.05, "Li": 0.0, "In": 0.0}, "lowest_empty_state_shares": {"Si": 0.21, "O": 0.66, "Hf": 0.01, "Li": 0.01, "In": 0.11}, "threshold_shift_V": -1.826, "largest_force_left_eV_per_angstrom": 0.107, "dopants": {"In": {"effective_coordination_number": 4.99, "oxygen_bond_angstrom": 2.094, "share_of_its_oxygens_on_Si": 0.6, "share_of_its_oxygens_on_Hf": 0.5}, "Li": {"effective_coordination_number": 3.53, "oxygen_bond_angstrom": 2.007, "share_of_its_oxygens_on_Si": 0.86, "share_of_its_oxygens_on_Hf": 0.71}}, "Si_O_Si_bridges": 41, "oxygens_on_one_Si": 13, "O_O_bonds": 0}, "structure_from_the_learned_potentials": {"cell_angstrom": [10.5, 10.5, 28.0], "elements": "Si O O O O O O Si O Si O O Si O Si Si O O O O O O O Si O Si Si Si O Si O O Si O Si O O O Si Si O O O O O O Si Si O O O O O O Si Si O O O O O Si Si O O O O Si O Si O Si O Hf Hf O Hf Hf Hf O O Hf Hf O O Hf Hf O Hf O O O O O O O Hf O Hf Hf O O O Hf O O O O O O Hf O O Hf O O O Hf O O O Hf O O O Hf O Hf O O O O O O O Hf Hf O Hf Hf O O O O Li Li In In O O O O", "tags": "00010101010100010110011010101001110000010110100111100011001011001011111012222121222122121121212221111221221122111111122222211221112121211221211111111111", "positions_angstrom": [[4.192, 7.309, 6.518], [10.113, 2.678, 7.194], [5.676, 0.878, 5.396], [4.288, 4.594, 12.429], [7.445, 2.252, 6.902], [5.503, 9.905, 12.707], [2.158, 2.069, 6.673], [6.366, 9.253, 11.533], [2.629, 6.923, 6.291], [9.985, 3.149, 14.041], [1.363, 6.406, 8.619], [4.11, 3.732, 15.056], [7.486, 5.762, 8.853], [6.693, 7.176, 8.74], [5.198, 10.013, 6.215], [8.462, 0.288, 10.042], [8.448, 8.192, 6.652], [7.446, 5.277, 10.352], [10.233, 4.706, 10.127], [10.499, 6.681, 6.251], [5.989, 3.708, 5.528], [3.732, 3.243, 10.348], [2.273, 5.293, 10.829], [3.377, 1.341, 7.468], [2.196, 7.889, 13.608], [1.363, 6.176, 6.991], [0.886, 8.868, 13.672], [5.959, 2.256, 6.278], [0.678, 9.434, 15.147], [1.162, 3.162, 7.354], [6.44, 9.789, 7.237], [7.527, 8.274, 14.889], [1.127, 5.218, 9.735], [4.297, 6.3, 14.314], [8.837, 1.728, 7.499], [5.156, 6.067, 6.159], [8.263, 9.516, 9.055], [6.666, 4.734, 7.899], [5.213, 7.354, 9.356], [3.362, 7.57, 14.725], [4.788, 8.552, 5.612], [7.473, 2.798, 12.242], [4.653, 5.944, 10.07], [4.737, 2.256, 7.379], [9.764, 0.295, 10.984], [1.644, 3.34, 8.91], [6.424, 5.077, 6.304], [0.414, 0.867, 11.987], [9.922, 8.191, 13.291], [6.176, 1.608, 14.161], [0.632, 3.148, 15.144], [8.926, 6.031, 8.169], [8.643, 1.626, 9.107], [3.774, 10.405, 6.884], [7.07, 2.931, 13.816], [8.4, 8.707, 13.555], [4.245, 7.67, 8.116], [7.83, 5.786, 5.804], [7.066, 0.14, 10.879], [1.404, 4.589, 6.668], [9.926, 4.443, 13.107], [4.73, 4.764, 14.005], [8.938, 6.659, 6.659], [8.978, 0.225, 6.887], [1.158, 10.09, 12.611], [2.813, 1.052, 8.966], [1.509, 1.782, 11.139], [2.473, 2.289, 9.972], [10.258, 1.792, 13.124], [3.841, 4.816, 10.925], [5.38, 8.51, 10.474], [8.029, 9.513, 7.444], [7.556, 8.325, 12.164], [9.561, 1.581, 22.177], [4.313, 9.414, 21.076], [0.814, 7.975, 22.6], [6.062, 1.579, 22.178], [0.61, 3.326, 17.13], [9.561, 6.83, 22.176], [6.175, 2.157, 16.919], [2.563, 8.298, 20.784], [7.811, 9.417, 21.079], [2.562, 6.827, 22.173], [4.397, 4.403, 18.906], [0.809, 5.535, 22.543], [0.812, 4.164, 21.074], [9.624, 5.958, 18.452], [7.807, 5.537, 22.549], [2.575, 0.488, 18.55], [2.537, 9.733, 17.074], [7.813, 2.729, 22.603], [8.19, 10.311, 13.838], [6.062, 3.05, 20.788], [4.445, 9.786, 18.946], [7.813, 7.978, 22.604], [4.311, 7.976, 22.602], [7.811, 4.167, 21.077], [9.469, 9.848, 16.948], [7.84, 8.405, 17.162], [6.072, 0.655, 18.389], [7.75, 9.708, 18.872], [2.562, 3.047, 20.782], [4.31, 2.726, 22.602], [6.203, 10.093, 14.623], [7.807, 0.288, 22.552], [9.55, 0.328, 20.592], [2.512, 4.172, 17.12], [9.44, 2.019, 16.994], [0.814, 2.726, 22.601], [2.558, 0.323, 20.591], [2.562, 5.669, 18.493], [7.874, 6.991, 18.71], [4.138, 6.89, 18.591], [4.52, 3.421, 17.004], [2.593, 7.298, 16.164], [4.084, 1.704, 18.09], [0.703, 9.681, 18.912], [0.813, 9.414, 21.075], [9.561, 8.302, 20.788], [6.057, 0.327, 20.592], [0.809, 0.285, 22.545], [4.312, 4.165, 21.075], [2.559, 5.573, 20.59], [7.773, 1.762, 18.816], [4.424, 8.824, 15.015], [6.062, 6.827, 22.176], [6.056, 5.576, 20.59], [6.053, 5.957, 18.49], [0.991, 1.702, 18.324], [1.012, 6.971, 18.395], [4.312, 0.284, 22.547], [8.447, 2.956, 14.732], [6.063, 8.3, 20.788], [6.172, 4.654, 16.962], [9.55, 5.577, 20.591], [7.829, 3.261, 17.353], [9.518, 0.613, 18.482], [9.562, 3.051, 20.788], [2.562, 1.578, 22.175], [0.76, 8.592, 17.046], [4.312, 5.534, 22.546], [9.576, 7.343, 16.872], [9.494, 4.584, 16.996], [0.724, 4.472, 18.963], [6.237, 1.303, 12.139], [9.647, 0.313, 15.273], [4.28, 8.5, 17.207], [8.72, 4.319, 11.515], [6.332, 4.385, 13.995], [7.813, 4.464, 18.975], [6.32, 10.039, 16.685], [6.071, 7.44, 17.083]]}, "structure_after_r2SCAN": {"cell_angstrom": [10.5, 10.5, 28.0], "elements": "Si O O O O O O Si O Si O O Si O Si Si O O O O O O O Si O Si Si Si O Si O O Si O Si O O O Si Si O O O O O O Si Si O O O O O O Si Si O O O O O Si Si O O O O Si O Si O Si O Hf Hf O Hf Hf Hf O O Hf Hf O O Hf Hf O Hf O O O O O O O Hf O Hf Hf O O O Hf O O O O O O Hf O O Hf O O O Hf O O O Hf O O O Hf O Hf O O O O O O O Hf Hf O Hf Hf O O O O Li Li In In O O O O", "tags": "00010101010100010110011010101001110000010110100111100011001011001011111012222121222122121121212221111221221122111111122222211221112121211221211111111111", "positions_angstrom": [[4.192, 7.309, 6.518], [10.113, 2.678, 7.194], [5.676, 0.878, 5.396], [4.281, 4.722, 12.432], [7.445, 2.252, 6.902], [5.47, 10.031, 12.668], [2.158, 2.069, 6.673], [6.326, 9.324, 11.524], [2.629, 6.923, 6.291], [10.044, 3.276, 14.001], [1.363, 6.406, 8.619], [4.107, 3.952, 15.057], [7.486, 5.762, 8.853], [6.693, 7.176, 8.74], [5.198, 10.013, 6.215], [8.449, 0.299, 10.045], [8.448, 8.192, 6.652], [7.439, 5.32, 10.359], [10.216, 4.691, 10.063], [10.499, 6.681, 6.251], [5.989, 3.708, 5.528], [3.73, 3.263, 10.366], [2.253, 5.298, 10.83], [3.377, 1.341, 7.468], [2.171, 7.982, 13.685], [1.363, 6.176, 6.991], [0.876, 8.976, 13.685], [5.959, 2.256, 6.278], [0.67, 9.659, 15.108], [1.162, 3.162, 7.354], [6.44, 9.789, 7.237], [7.488, 8.523, 14.892], [1.118, 5.221, 9.733], [4.34, 6.496, 14.306], [8.837, 1.728, 7.499], [5.156, 6.067, 6.159], [8.263, 9.516, 9.055], [6.666, 4.734, 7.899], [5.213, 7.354, 9.356], [3.388, 7.74, 14.779], [4.788, 8.552, 5.612], [7.447, 2.898, 12.199], [4.637, 5.947, 10.035], [4.737, 2.256, 7.379], [9.728, 0.354, 11.016], [1.644, 3.34, 8.91], [6.424, 5.077, 6.304], [0.408, 0.922, 11.993], [9.896, 8.317, 13.321], [6.168, 1.769, 14.132], [0.654, 3.375, 15.134], [8.926, 6.031, 8.169], [8.643, 1.626, 9.107], [3.774, 10.405, 6.884], [7.076, 3.072, 13.781], [8.376, 8.874, 13.543], [4.245, 7.67, 8.116], [7.83, 5.786, 5.804], [7.028, 0.191, 10.827], [1.404, 4.589, 6.668], [10.04, 4.512, 12.983], [4.749, 4.946, 13.994], [8.938, 6.659, 6.659], [8.978, 0.225, 6.887], [1.172, 10.128, 12.554], [2.813, 1.052, 8.966], [1.487, 1.822, 11.118], [2.48, 2.302, 9.973], [10.325, 1.847, 13.174], [3.83, 4.847, 10.928], [5.372, 8.524, 10.468], [8.029, 9.513, 7.444], [7.532, 8.428, 12.169], [9.558, 2.086, 22.165], [4.31, 9.919, 21.064], [0.812, 8.48, 22.588], [6.059, 2.084, 22.165], [0.618, 3.778, 17.095], [9.558, 7.335, 22.164], [6.181, 2.588, 16.908], [2.56, 8.803, 20.771], [7.808, 9.922, 21.067], [2.56, 7.332, 22.161], [4.38, 4.877, 18.89], [0.806, 6.04, 22.53], [0.809, 4.669, 21.062], [9.616, 6.391, 18.441], [7.804, 6.042, 22.537], [2.567, 0.923, 18.533], [2.518, 10.134, 17.049], [7.81, 3.234, 22.591], [8.184, 10.485, 13.74], [6.06, 3.555, 20.776], [4.439, 10.253, 18.923], [7.81, 8.483, 22.591], [4.308, 8.48, 22.59], [7.808, 4.672, 21.065], [9.478, 10.306, 16.913], [7.836, 8.834, 17.199], [6.072, 1.103, 18.366], [7.749, 10.186, 18.843], [2.559, 3.552, 20.77], [4.307, 3.231, 22.589], [6.175, 10.264, 14.6], [7.804, 0.793, 22.54], [9.547, 0.833, 20.58], [2.515, 4.634, 17.083], [9.432, 2.508, 17.041], [0.812, 3.231, 22.589], [2.555, 0.828, 20.579], [2.566, 6.154, 18.447], [7.871, 7.455, 18.722], [4.147, 7.364, 18.647], [4.506, 3.843, 17.022], [2.679, 7.541, 16.256], [4.077, 2.15, 18.097], [0.697, 10.171, 18.899], [0.81, 9.919, 21.063], [9.558, 8.807, 20.776], [6.054, 0.832, 20.579], [0.806, 0.79, 22.532], [4.309, 4.67, 21.062], [2.556, 6.078, 20.578], [7.753, 2.224, 18.822], [4.403, 9.046, 14.994], [6.059, 7.332, 22.164], [6.053, 6.081, 20.578], [6.04, 6.404, 18.491], [1.022, 2.164, 18.275], [0.994, 7.449, 18.409], [4.31, 0.789, 22.535], [8.49, 3.118, 14.634], [6.06, 8.805, 20.776], [6.142, 5.095, 16.954], [9.547, 6.082, 20.578], [7.814, 3.711, 17.37], [9.515, 1.083, 18.464], [9.559, 3.556, 20.776], [2.559, 2.083, 22.162], [0.723, 9.035, 17.083], [4.309, 6.038, 22.534], [9.561, 7.78, 16.879], [9.494, 5.035, 16.955], [0.727, 4.947, 18.93], [6.246, 1.394, 12.121], [9.656, 0.522, 15.113], [4.263, 8.924, 17.218], [8.731, 4.365, 11.49], [6.349, 4.536, 13.965], [7.818, 4.949, 18.959], [6.297, 10.441, 16.64], [6.061, 7.884, 17.101]]}, "run_times": ["melt and quench of 2 cells with the learned potential PET-MAD, 64 runs (152 atoms): 3,425 to 6,943 s each on 4 vCPUs (AMD EPYC, Intel Xeon).", "r²SCAN relaxation, 128 runs (152 atoms): 103 to 882 s each on 16 vCPUs (AMD EPYC, Intel Xeon).", "HSE06 single point, 4 runs (152 atoms): 341 to 690 s each on 16 vCPUs (AMD EPYC, Intel Xeon)."]}